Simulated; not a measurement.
{"material": "amorphous Ge₂₃Si₆Se₇₁", "nominal_atomic_percent": {"Ge": 23.0, "Se": 71.0, "Si": 6.0}, "how_its_cells_were_made": "A learned potential (a NEP) cooled 6 melts of about 100 atoms (starting temperature 1200 K) at 0.7 K/ps, under 0.3 GPa, and another, PET-MAD, annealed them. VASP, in r²SCAN+rVV10 without spin, then relaxed each glass's atoms and volume at 0 K. The melts were cooled under a load, which was chosen to bring six trial glasses near their measured densities. So fast a quench leaves more disorder than a real glass has, and the composition may really crystallise or unmix.", "cell": "Number 1 of 6. One cell's values scatter about the glass's.", "atoms_in_the_cell": {"Ge": 23, "Se": 71, "Si": 6}, "structure": {"method": "A learned potential's quench, last relaxed in r²SCAN+rVV10 by our DFT code.", "cubic_cell_side_angstrom": 14.632, "positions_angstrom": {"Ge": [[2.18, 7.52, 13.57], [9.8, 3.02, 0.64], [7.62, 13.96, 9.29], [14.24, 13.89, 11.2], [3.25, 0.86, 4.35], [8.64, 13.39, 6.6], [8.75, 4.21, 3.22], [5.4, 2.2, 12.79], [12.6, 1.68, 9.09], [2.36, 9.56, 1.21], [5.02, 12.69, 5.96], [3.35, 8.95, 10.28], [8.1, 10.53, 1.81], [0.88, 4.05, 13.98], [5.77, 2.34, 1.96], [7.83, 7.58, 3.8], [2.55, 1.17, 12.54], [5.2, 8.85, 3.07], [0.08, 10.47, 10.03], [1.85, 11.97, 3.9], [2.35, 4.19, 5.88], [9.77, 7.05, 12.0], [4.07, 6.1, 8.23]], "Se": [[7.54, 7.65, 8.49], [8.39, 0.45, 11.24], [10.39, 5.77, 10.09], [10.97, 8.37, 7.42], [8.76, 5.1, 1.05], [13.46, 5.41, 5.38], [7.14, 11.64, 5.89], [3.96, 9.0, 14.17], [5.21, 14.23, 4.18], [1.99, 4.96, 8.11], [13.68, 0.23, 7.54], [10.41, 14.14, 5.15], [9.17, 5.9, 4.82], [5.53, 5.2, 6.63], [1.05, 1.68, 14.33], [10.54, 2.66, 2.9], [5.79, 10.99, 2.16], [0.62, 4.4, 4.23], [12.66, 11.45, 3.61], [6.47, 7.2, 1.87], [3.69, 8.44, 7.99], [14.47, 12.85, 13.31], [6.63, 3.41, 3.9], [13.45, 1.69, 5.65], [7.21, 0.43, 1.67], [3.42, 2.16, 2.38], [9.43, 12.51, 1.63], [4.53, 0.07, 13.35], [1.23, 14.19, 4.39], [5.62, 12.63, 9.54], [2.35, 11.1, 10.4], [6.12, 8.46, 5.21], [13.49, 12.44, 9.49], [10.79, 12.39, 12.53], [2.75, 5.42, 14.54], [8.49, 9.82, 14.19], [7.15, 2.42, 11.14], [13.69, 4.76, 0.75], [2.89, 8.34, 3.16], [12.15, 12.71, 5.66], [12.23, 10.4, 0.37], [3.11, 2.01, 6.41], [1.9, 7.3, 11.21], [13.46, 5.89, 11.9], [3.99, 5.58, 4.91], [10.32, 2.03, 8.57], [5.13, 5.53, 10.28], [10.5, 3.76, 6.92], [2.3, 11.9, 1.55], [12.93, 7.55, 8.55], [7.36, 0.64, 7.33], [3.52, 3.07, 11.59], [9.81, 9.19, 11.0], [4.23, 13.67, 8.01], [0.46, 8.58, 0.23], [9.39, 9.31, 3.38], [5.72, 3.68, 0.01], [12.51, 0.87, 11.29], [14.6, 10.54, 4.48], [0.28, 4.07, 11.69], [5.49, 9.21, 11.29], [14.63, 9.05, 8.1], [1.67, 0.19, 10.56], [9.52, 12.63, 8.68], [11.01, 3.26, 13.22], [13.45, 9.51, 11.78], [7.51, 6.5, 12.47], [3.48, 10.97, 5.34], [11.07, 7.07, 13.99], [8.48, 1.17, 14.5], [13.67, 3.76, 8.74]], "Si": [[6.52, 7.3, 10.54], [12.78, 3.62, 6.65], [12.79, 11.32, 13.0], [12.25, 5.14, 13.66], [9.69, 7.78, 9.21], [10.19, 11.32, 14.46]]}}, "density": {"method": "The volume that VASP's r²SCAN+rVV10 gave after the learned potential's quench.", "known_error": "It was about 4% under the measured density in 32 chalcogenide glasses and films.", "g_per_cm3": 3.95}, "thermal_conductivity": {"method": "Calculated by the harmonic theory of Allen and Feldman, in r²SCAN+rVV10 without spin, by our plane-wave PAW DFT code. That relaxed the cell's atoms again at its volume, to 0.003 eV/Å, and found its force constants by perturbation theory, at 300 eV and Γ. They were interpolated to 4×4×4 wavevectors, with the long-ranged forces of the Born charges. A mode's diffusivity sums its couplings to the others by the heat flux, and we gave that sum's delta function a Gaussian's standard deviation of 0.42 meV, which is four spacings of the lower half of the modes. The modes have Bose–Einstein statistics, and the structure is frozen at every temperature. Anharmonicity, the long free paths of sound waves, any electrons' heat and a film's interfaces are left out.", "known_error": "It usually reads low, and it failed its check on changes. For about 35 chalcogenide glasses and films at room temperature, it gave a median of about 0.75 of the measured value, and 0.6 to 1.15 for eight in ten. Most bulk selenides read about 0.7, as did Ge₂Sb₂Te₅, the best-measured film, while one laboratory's films and two Te-rich glasses mostly read high. It followed the changes among bulk Ge–Ga–Se glasses, but among like tellurides it did worse than assuming none. Other temperatures are unchecked, and many such glasses soften or crystallise below 600 K.", "cautions": ["Some of these results are doubtful; see the notes after them."], "at_300_k_w_per_m_k": 0.139, "along_x_y_and_z_at_300_k_w_per_m_k": [0.173, 0.13, 0.114], "by_temperature_w_per_m_k": {"100 K": 0.123, "150 K": 0.132, "200 K": 0.136, "250 K": 0.138, "300 K": 0.139, "400 K": 0.141, "500 K": 0.141, "600 K": 0.142}, "notes_on_the_results": {"cautions": ["In this cell, some interpolated modes away from Γ are imaginary, and are left out."]}}, "dielectric_response": {"method": "Perturbation theory in r²SCAN+rVV10 by our DFT code, on one shifted k-point, with the ions' part from the harmonic modes at Γ. One soft mode can dominate that part in a cell.", "known_error": "These weren't checked against measurements, and defect levels in a quenched cell's gap can inflate them. In 99 chalcogenide cells the electronic constant was a median 6% above that of a method in VASP, and the static one 9%.", "electronic_dielectric_constant": 5.75, "static_dielectric_constant": 7.27, "mean_born_charges_e": {"Ge": 2.32, "Se": -0.94, "Si": 2.27}}, "run_times": ["r²SCAN+rVV10 relaxation, perturbation theory with a field and Allen–Feldman sums in our DFT code (100 atoms): 1,140 s on 16 vCPUs (AMD EPYC)."]}